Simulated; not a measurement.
{"formula": "Tl3Sm3HfS8", "space_group": "R-3m", "property": "effective masses", "method": {"name": "r²SCAN+rVV10 without spin–orbit coupling or phonons, as the bare bands' conductivity masses, averaged over each edge's carriers at 300 K", "program": "Our DFT code and BoltzTraP2 26.3.1", "known_error": "We have no test with 4f electrons in the core, and in our tests against HSE06 with spin–orbit coupling, r²SCAN's mean masses were 8% off for the electrons of 12 semiconductors and 13% off for the holes of nine, which were mostly too light."}, "notes": ["A carrier's mass is the harmonic mean over directions.", "The distance to the next band is the least at one k-point, among the states within 0.1 eV of the edge.", "Spin–orbit coupling on its heavy atoms can change the masses markedly.", "Real 4f levels, which are left out, can lie within the gap, and then take the place of a band edge.", "Coordinates of k are in the reciprocal axes of the conventional cell.", "The remaining notes are on the crystal's structure and ground state.", "Sm is calculated as trivalent, with its 4f electrons held in the core, so their moment and levels are left out. Its PAW file is pslibrary's, regenerated with an added f projector that was set by agreement with VASP.", "Sm's empty 4f level may really lie below the conduction band, and narrow the gap.", "The gap in r²SCAN+rVV10 is typically 20 to 30% too narrow, by our tests.", "The ground state's values with spin–orbit coupling are our DFT code's without it, plus the changes that VASP finds in r²SCAN, since our DFT code can't add it with our PAW files that hold 4f electrons in the core."], "structure": {"cell": {"a": 7.975, "c": 22.491}, "sites": [["Tl", "9d", 0.5, 0, 0.5], ["Sm", "9e", 0.5, 0, 0], ["Hf", "3a", 0, 0, 0], ["S", "6c", 0, 0, 0.2649], ["S", "18h", 0.1543, 0.8457, 0.0648]], "relaxed_in": "r²SCAN+rVV10", "starting_structure": "a calculated one from the Alexandria database"}, "values": {"electron_mass_mₑ": 0.6, "electron_masses_by_direction_mₑ": {"in the ab plane": 0.43, "along c": 3.6}, "electron_density_of_states_mass_mₑ": 0.78, "effective_density_of_conduction_states_at_300_K_per_cm3": 1.7e+19, "conduction_bottom_at": "zone-boundary point k = (0, 0, 1.5)", "distance_to_the_next_conduction_band_eV": 0.47, "hole_mass_mₑ": 0.41, "hole_masses_by_direction_mₑ": {"in the ab plane": 0.72, "along c": 0.22}, "hole_density_of_states_mass_mₑ": 0.47, "effective_density_of_valence_states_at_300_K_per_cm3": 8e+18, "valence_top_at": "zone-boundary point k = (0, 0, 1.5)", "distance_to_the_next_valence_band_eV": 0.56}, "ground_state": {"method": "r²SCAN+rVV10", "program": "our DFT code", "energy_above_hull_meV_per_atom": 31, "magnetic_order_without_4f_moments": "none"}, "run_times": {"this_property": ["Our DFT code, r²SCAN+rVV10 single point with band energies, 6 runs (15 atoms, 25 k-points): from 8 s (bands at 24 k-points) to 46 s (bands at 320 k-points) on 16 vCPUs (Intel Xeon), summing to 2.1 min.", "BoltzTraP2, band interpolation and Boltzmann transport (15 atoms, 2 bands, 216 irreducible k-points): 9 s on 4 vCPUs (AMD EPYC).", "Together these used 34 vCPU-minutes."]}}